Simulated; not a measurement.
{"formula": "SrCO3", "space_group": "Pnma", "property": "relaxed structure and ground state", "method": {"name": "revPBE", "program": "dft", "in_general": "The crystal is relaxed with density functional theory in a plane-wave PAW code, using revPBE, a GGA functional, with spin. DFT starts from a learned potential's guess (PET-MAD or PET-OMat) where that lies near the starting structure, and from the starting structure too where the guess goes far. A few collinear magnetic orders are tried wherever a moment survives, and the relaxation keeps the starting symmetry unless such an order lowers it. All this is at 0 K, for perfectly ordered crystals, without zero-point energy, spin–orbit coupling, a Hubbard U or long-range dispersion forces."}, "values": {"volume_Å3_per_atom": 14.02, "density_g_per_cm3": 3.5, "formation_energy_eV_per_atom": -2.162, "band_gap_eV": 4.6, "least_direct_gap_eV": 4.6, "magnetic_order": "none"}, "structure": {"cell": {"a": 6.295, "b": 5.208, "c": 8.557}, "sites": [["Sr", "4c", 0.2441, 0.25, 0.0838], ["C", "4c", 0.0803, 0.25, 0.7414], ["O", "4c", 0.0881, 0.25, 0.5898], ["O", "8d", 0.0819, 0.0337, 0.8179]], "relaxed_in": "revPBE", "starting_structure": "a measured one from the Crystallography Open Database", "before_relaxation": {"space_group": "Pnma", "cell": {"a": 6.02, "b": 5.093, "c": 8.376}, "sites": [["Sr", "4c", 0.2417, 0.25, 0.0841], ["C", "4c", 0.08, 0.25, 0.742], ["O", "4c", 0.095, 0.25, 0.587], ["O", "8d", 0.088, 0.031, 0.819]]}}, "measured": ["Measured at an unlisted temperature: a = 6.020 Å, b = 5.093 Å and c = 8.376 Å (Pannhorst and Löhn, Zeitschrift für Kristallographie 131, 455, 1970; COD 9008198). The relaxed volume is 9.2% larger. In the measured cell, the relaxed fractional coordinates put every atom within 0.05 Å of its measured place."], "notes_on_the_results": {"notes": ["Relaxed SrCO₃: space group Pnma, 20 atoms in the primitive cell, 14.02 Å³ per atom, 3.50 g/cm³", "Neighbours: Sr has 9 O at 2.63 to 2.81 Å. C has 3 O at 1.30 Å. O1 has 1 C at 1.30 Å and 3 Sr (1 at 2.63 and 2 at 2.81 Å). O2 has 1 C at 1.30 Å and 3 Sr (1 at 2.66, 1 at 2.72 and 1 at 2.74 Å). The shortest Sr–C distance is 3.11 Å.", "Formation energy: −2.162 eV per atom, from fcc Sr (space group Fm-3m, ferromagnetic in revPBE, unlike the real metal), graphite (space group P6_3/mmc) and O₂ molecules.", "Magnetism: no moments survive from a start with parallel spins.", "Band gap (revPBE): 4.60 eV, direct, at Γ. The valence bands are as high at the zone-boundary point k = (0.5, 0, 0), to within 0.01 eV. Here k is in the reciprocal axes of the conventional cell."]}, "run_times": {"this_calculation": ["revPBE single point, 2 runs (20 atoms): 6 s (144 k-points) and 25 s (36 k-points, spin-polarised) on 4 vCPUs.", "revPBE relaxation (20 atoms, 36 k-points, 10 steps): 26 s on 4 vCPUs (AMD EPYC).", "revPBE single point with band energies (20 atoms, 36 k-points, bands at 73 k-points): 5 s on 16 vCPUs (AMD EPYC).", "revPBE single point with band energies (20 atoms, 36 k-points, bands at 11 k-points): 4 s on 4 vCPUs (AMD EPYC).", "Together these used 5.4 vCPU-minutes."]}}